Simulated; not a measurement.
{"formula": "SrPdPtGa5", "space_group": "Imm2", "property": "plasma frequency and Fermi velocity", "method": {"name": "r²SCAN", "program": "The DFT code and BoltzTraP2 26.3.1", "known_error": "In our tests on 28 metals, its plasma frequencies missed the measured ones by 13% in the median and were mostly too high, most of all in the magnets Fe and FeSn, at 1.7 and 2.6 times the measured."}, "notes": ["BoltzTraP2 interpolated the bands from 244 irreducible k-points. The sums over the Fermi surface are at 300 K, without spin–orbit coupling. The plasma frequency is Drude's, unscreened. All electrons are taken to have one mean free path λ, which isn't calculated. Correlations that make electrons heavier are left out."], "values": {"plasma_frequency_eV": 5.01, "rms_fermi_velocity_1e5_m_per_s": 8.51, "resistivity_times_mean_free_path_1e-16_ohm_m2": 17.7, "lowest_plasma_frequency_eV": 4.26, "highest_plasma_frequency_eV": 5.61, "resistivity_times_mean_free_path_along_best_axis_1e-16_ohm_m2": 14.5, "resistivity_times_mean_free_path_along_worst_axis_1e-16_ohm_m2": 23.0}, "structure": {"cell": {"a": 4.124, "b": 7.238, "c": 10.099}, "sites": [["Sr", "2a", 0, 0, 0], ["Pd", "2b", 0, 0.5, 0.2374], ["Pt", "2b", 0, 0.5, 0.7616], ["Ga", "2b", 0, 0.5, 0.001], ["Ga", "4d", 0, 0.1919, 0.6451], ["Ga", "4d", 0, 0.1925, 0.3501]], "relaxed_in": "r²SCAN", "starting_structure": "a calculated one from the Open Quantum Materials Database"}, "ground_state": {"method": "r²SCAN", "program": "dft", "energy_above_hull_meV_per_atom": 41, "magnetic_order": "none"}, "notes_on_the_results": {"notes": ["The plasma frequency is 5.61 eV along a, 5.05 along c and 4.26 along b, with a root mean square of 5.01. On their own k-mesh, these sums have 0.25 states per eV and atom at the Fermi level.", "The resistivity times λ is 14.5 × 10⁻¹⁶ Ω m² along a, 17.7 along c and 23.0 along b, with a harmonic mean of 17.7."]}, "run_times": {"this_property": ["r²SCAN single point with band energies (8 atoms, 288 k-points, bands at 98 k-points): 33 s on 4 vCPUs (AMD EPYC).", "r²SCAN single point with band energies, 2 runs (8 atoms, 288 k-points): 21 s (bands at 244 k-points) and 21 s (bands at 320 k-points) on 16 vCPUs (AMD EPYC).", "BoltzTraP2, band interpolation and Boltzmann transport, 2 runs (8 atoms, 5 bands): 10 s (98 irreducible k-points) and 10 s (244 irreducible k-points) on 4 vCPUs (AMD EPYC).", "Together these used 15 vCPU-minutes."]}}